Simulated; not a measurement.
{"formula": "NiRhCu", "space_group": "P2_1/m", "property": "relaxed structure and formation energy", "method": {"name": "r²SCAN", "program": "dft", "known_error": "On magnetic metals in our tests, it missed measured formation enthalpies by 0.08 eV per atom and volumes by 2% on average. Its competing phases and elements may have used any of our builds. Put on one zero, their energies agreed within 0.13 meV per atom in nine of ten, but about one magnetic run in fifty ended in another state."}, "notes": ["A learned potential took the relaxation's first steps, and DFT finished it. No distortion of lower symmetry was looked for, except any that an order of spins or orbitals brings, so the crystal may be unstable against one.", "The hull is built from a list of measured and predicted phases of these elements, in the same method. Most of those were relaxed by a learned potential and then loosely by DFT, which in a few left the potential's cell as it was.", "In our tests the cohesive energies of 22 transition metals missed by 0.4 eV per atom on average, and a compound carries its elements' errors in proportion.", "The states at the Fermi level are averaged over about 0.1 eV.", "The formation energy is relative to ferromagnetic fcc Ni, fcc Rh and fcc Cu.", "Our list of phases has no other structure of this formula, so none was compared.", "r²SCAN can give a metal moments that are too large, or that the real one lacks, and can choose the wrong order."], "structure": {"cell": {"a": 4.419, "b": 2.612, "c": 6.295, "beta": 90.73}, "sites": [["Ni", "2e", 0.0843, 0.25, 0.1648], ["Rh", "2e", 0.4083, 0.25, 0.8322], ["Cu", "2e", 0.7575, 0.25, 0.5065]], "relaxed_in": "r²SCAN", "before_relaxation": {"source": "a calculated one from the Alexandria database", "space_group": "P2_1/m", "cell": {"a": 4.453, "b": 2.648, "c": 6.376, "beta": 90.86}, "sites": [["Ni", "2e", 0.0831, 0.25, 0.1653], ["Rh", "2e", 0.4098, 0.25, 0.8321], ["Cu", "2e", 0.7569, 0.25, 0.5066]]}}, "values": {"formation_energy_eV_per_atom": 0.045, "energy_above_hull_meV_per_atom": 45, "cohesive_energy_eV_per_atom": 4.62, "band_gap_eV": 0.0, "states_at_fermi_level_per_eV_per_atom": 0.86, "unenhanced_sommerfeld_coefficient_mJ_per_K2_per_mol_of_atoms": 2.03, "density_g_per_cm3": 10.29, "volume_Å3_per_atom": 12.11, "magnetic_order": "ferromagnetic", "kind_of_order_is_decided_in_this_method": true, "net_moment_μB_per_formula_unit": 1.34, "dimensions_of_bonding": 3, "is_polar": false, "nearest_neighbours_Å": {"Cu–Cu": 2.51, "Ni–Cu": 2.54, "Ni–Rh": 2.54}, "neighbours": {"Ni": "3 Cu (2 at 2.54 and 1 at 2.61 Å), 5 Rh (2 at 2.54, 1 at 2.55 and 2 at 2.59 Å) and 4 Ni (2 at 2.55 and 2 at 2.61 Å) [cuboctahedron]", "Rh": "5 Ni (2 at 2.54, 1 at 2.55 and 2 at 2.59 Å), 3 Cu (1 at 2.58 and 2 at 2.60 Å) and 4 Rh (2 at 2.60 and 2 at 2.61 Å) [cuboctahedron]", "Cu": "6 Cu (2 at 2.51, 2 at 2.61 and 2 at 2.62 Å), 3 Ni (2 at 2.54 and 1 at 2.61 Å) and 3 Rh (1 at 2.58 and 2 at 2.60 Å) [cuboctahedron]"}, "lowest_mixture_of_other_formulas": [{"formula": "Ni4Rh", "space_group": "I4/m", "share_of_atoms": 0.417, "formation_energy_eV_per_atom": -0.002, "structure_is_from": "Alexandria"}, {"formula": "Cu", "share_of_atoms": 0.333}, {"formula": "Rh", "share_of_atoms": 0.25}], "energy_above_that_mixture_meV_per_atom": 45}, "run_times": {"relaxation_and_ground_state": ["The learned potential PET-OMat, first guess at the structure, which DFT may not use (6 atoms): 8 s on 4 vCPUs (Intel Xeon).", "r²SCAN single point, 10 runs (6 atoms): from 11 s (600 k-points, light settings) to 40 s (600 k-points, spin-polarised, light settings) on 4 vCPUs (AMD EPYC), summing to 4.2 min.", "r²SCAN single point, 24 runs (spin-polarised): from 12 s (6 atoms, 720 k-points, light settings) to 49 s (12 atoms, 320 k-points, light settings) on 16 vCPUs (AMD EPYC), summing to 8.7 min.", "r²SCAN relaxation, 3 runs (spin-polarised): from 14 s (6 atoms, 504 k-points, 5 steps) to 39 s (12 atoms, 630 k-points, 4 steps) on 16 vCPUs (AMD EPYC), summing to 77 s.", "r²SCAN single point (12 atoms, 320 k-points, spin-polarised, light settings): 34 s on 16 vCPUs (AMD EPYC).", "r²SCAN single point with band energies, 2 runs (6 atoms, 1,260 k-points, spin-polarised): 19 s (bands at 389 k-points) and 24 s (bands at 388 k-points) on 16 vCPUs (AMD EPYC).", "Together these used 3.3 vCPU-hours."]}}